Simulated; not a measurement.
{"formula": "YAuIn", "space_group": "P-62m", "property": "surface energy and work function", "of": {"face": "(1 0 -1 0)", "terminations": ["YAuIn, with In at 1.76 Å beneath it as cut", "In, with Au at 0.48 Å beneath it as cut"]}, "method": {"name": "r²SCAN on a slab", "program": "dft", "known_error": "In our r²SCAN tests, work functions were 0.2 eV too low on average and up to 0.7 (37 faces of 16 crystals), and five elements' mean surface energies within 21% of measurement; compounds' are untested."}, "notes": ["The surface stress is rough: in our test on one face of a metal, it went from 0.8 to 1.9 N/m with the mesh and the thickness.", "The slab's two sides differ, so its energy and stress are their means, and any pair of numbers is in the order of the terminations.", "The slab is bare and stoichiometric. A learned potential (PET-OMat) chose its cut and starting positions, from which r²SCAN relaxed it, with its middle held. A reconstruction may have been missed, and no other thickness was tried.", "The values leave out spin–orbit coupling."], "caution": "The crystal's structure or ground state is in some doubt; see the notes after the results.", "values": {"mean_surface_energy_J_per_m2": 1.32, "work_function_eV": [3.98, 4.42], "mean_tensile_surface_stress_averaged_over_directions_N_per_m": 1.3, "outer_atoms_move_out_from_slab_middle_A": [{"Y": -0.17, "Au": -0.18, "In": 0.37}, {"In": 0.18}]}, "structure": {"cell": {"a": 7.756, "c": 3.935}, "sites": [["Y", "3f", 0.4033, 0, 0], ["Au", "1a", 0, 0, 0], ["Au", "2d", "1/3", "2/3", 0.5], ["In", "3g", 0.7378, 0, 0.5]], "relaxed_in": "r²SCAN", "starting_structure": "a measured one from the Crystallography Open Database", "slab": {"atoms": 18, "thickness_A": 13.4, "surface_cell": {"a": 3.93, "b": 7.76, "gamma": 90.0}}}, "ground_state": {"method": "r²SCAN", "program": "dft", "energy_above_hull_meV_per_atom": 0, "magnetic_order": "none"}, "notes_on_the_results": {"notes": ["The cut breaks 13.1 Y–In (3.38 Å), 9.8 Au–In (2.83 to 2.90 Å) and 9.8 Y–Au (3.07 to 3.13 Å) bonds per nm², for the two new faces together.", "Another cut of this face gives 1.33 J/m².", "The remaining notes are on the crystal's structure and ground state.", "Learned potentials relaxed some other structures of this formula and put them higher, and DFT didn't calculate them, so one may still be lower."]}, "run_times": {"this_property": ["The learned potential PET-OMat, first guess at the structure, which DFT may not use (9 atoms): 10 s on 4 vCPUs (AMD EPYC).", "The learned potential PET-OMat, screening and relaxations of candidate slabs, 3 runs (at most 112 atoms): from 22 s (1 face) to 3.5 min (11 faces) on 16 vCPUs (AMD EPYC), summing to 4.6 min.", "r²SCAN relaxation in a fixed cell, 4 runs (cell with vacuum): from 36 s (18 atoms, 50 k-points, 5 steps) to 1.7 min (36 atoms, 30 k-points, 6 steps) on 16 vCPUs (AMD EPYC), summing to 4.7 min.", "r²SCAN single point, 5 runs: from 30 s (27 atoms, 49 k-points, cell with vacuum) to 88 s (36 atoms, 56 k-points, cell with vacuum) on 16 vCPUs (AMD EPYC), summing to 4.8 min.", "r²SCAN single point, 3 runs (9 atoms): from 26 s (833 k-points) to 97 s (1,176 k-points) on 4 vCPUs (AMD EPYC), summing to 3.4 min.", "Together these used 4.0 vCPU-hours.", "These runs were for 4 cuts of its faces together."]}}